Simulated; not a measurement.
{"formula": "Hf2(CN2)N2", "space_group": "P-3m1", "property": "point defect", "of": {"defect": "Zr on Hf's site"}, "method": {"name": "HSE06 supercell at one k-point, with the atoms held where r²SCAN left them after a search in PBEsol, and corrected for its size", "program": "VASP 6.6.1, with our DFT code for the band gap and the permittivities, and pydefect 0.10.1 for the correction", "known_error": "Twelve levels of V to Ni in five semiconductors, none an oxide or halide, lay 0.2 eV too near the valence band on average and up to 0.75; those tests had no 4d or 5d guest."}, "notes": ["Charges from +2 to −2 were calculated, in a supercell of 63 atoms whose images lie 10.1 Å apart. There, at one mean-value k-point, away from Γ, VASP relaxed 17 defect structures with PBEsol, and then, with r²SCAN, the best at each charge that the defect held. A relaxation stops, often at its first step in the second functional, once it is predicted to gain under 4 meV more in the first or 8 meV in the second, and that gain is counted. One that runs out of steps may have up to 50 meV left. The size correction (after Kumagai and Oba) uses a static permittivity of 16.9 to 18.3 by axis.", "Where Zr has a partly filled d or f shell, its levels are less sure, since its structures and spins come from semilocal functionals, and a hybrid too can misplace such a shell.", "An electron that might trap itself beside it wasn't sought. This Zr has no valence electron left to give once the defect's charge is 0, so at +2 the further holes are on the host's atoms. Only the nearest neighbours are listed, so longer bonds may be left out.", "The remaining notes are on the crystal's structure and ground state.", "The gap in r²SCAN is typically 20 to 30% too narrow, by our tests."], "caution": "Some of these results are doubtful; see the notes after them.", "values": {"host_band_gap_eV": 3.54, "stable_charges": null, "transition_levels": [{"charges": "+2/0", "above_valence_band_eV": null, "below_conduction_band_eV": null}]}, "structure": {"cell": {"a": 3.515, "c": 8.04}, "sites": [["Hf", "2d", "1/3", "2/3", 0.3358], ["C", "1a", 0, 0, 0], ["N", "2c", 0, 0, 0.1524], ["N", "2d", "1/3", "2/3", 0.6057]], "relaxed_in": "r²SCAN", "starting_structure": "a calculated one, made by putting other elements into a structure from the Materials Project or the Crystallography Open Database and relaxing it with the learned potential PET-OMat"}, "ground_state": {"method": "r²SCAN", "program": "our DFT code", "energy_above_hull_meV_per_atom": 0, "magnetic_order": "none"}, "notes_on_the_results": {"notes": ["VASP then ran HSE06 on four of the defect's structures and on the perfect cell, with the atoms held. Those are the states that were stable in r²SCAN or might become so, with any other spin that lay lowest in PBEsol but that neither of the two could hold, and the hybrid hasn't tested any other charge. The valence-band top is the perfect cell's highest level, moved by r²SCAN's step from its k-point to the true top, and the gap of 3.5 eV is HSE06's by our DFT code. These values leave out spin–orbit coupling, which hardly changes the ground state's gap.", "As the Fermi level rises through the gap, the defect's charge seems to go from +2 to 0. (+2/0) isn't settled: at a charge of +1, its electron might trap itself in so polar a crystal, and no distortion that would trap it was calculated. Whatever that state's energy, the charges +2 and 0 cross 0.12 eV above the valence-band top and 3.42 eV below the conduction-band bottom. The charge of 0 may not be stable at all, since the state at a charge of +1 may lie lower. No negative state was found to be stable in the gap (though the crossing (0/−1) lies only 0.15 eV inside the conduction band).", "Counting from the valence-band top, the study from r²SCAN's energies, in the same gap, has (+2/0) unsettled at 0.03 eV.", "At a charge of 0, it has 7 N at 2.09 to 2.54 Å, where Hf had 7 N at 2.08 to 2.51 Å. At a charge of +2, it has 7 N at 2.08 to 2.43 Å, where Hf had 7 N at 2.08 to 2.51 Å, and lies 0.4 Å off the site, and two N have formed a bond of 1.58 Å.", "HSE06 often makes so wide a gap too narrow, by a few tenths of an eV or, in the widest, by over 2 eV, so levels may lie further from one edge or both than is given, and one just inside the true gap may be missed."]}, "run_times": {"this_property": ["Our DFT code, r²SCAN single point (7 atoms, 144 k-points): 6 s on 4 vCPUs (AMD EPYC).", "Our DFT code, HSE06 single point with band energies (7 atoms, 144 k-points, bands at 1 k-point): 23 s on 16 vCPUs (AMD EPYC).", "Our DFT code, r²SCAN single point with band energies (7 atoms, 243 k-points, bands at 4 k-points): 6 s on 4 vCPUs (AMD EPYC).", "Our DFT code, r²SCAN DFPT Γ-point phonons, permittivity and Born charges with their ground state (7 atoms, 144 k-points, further k-points of its own for the field's response): 16 s on 16 vCPUs (AMD EPYC).", "pydefect, finite-size charge corrections, 22 runs: 2 to 3 s each on 4 vCPUs (AMD EPYC), summing to 59 s.", "Its runs, timed or not, include those on the perfect crystal, and the semilocal search for the defect's structures."]}}